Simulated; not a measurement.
{"material": "amorphous SiO₂/largely crystalline HfO₂ with an oxide layer of 50% Dy and 50% Ra, at 3.6×10¹⁴ cations/cm²", "family": "thinner and thicker dipole layers between amorphous silica and largely crystalline hafnia", "design": {"dopant": "Ra", "codopant": "Dy", "share": 50, "cations": 4}, "added_cations_1e14_per_cm2": {"Dy": 1.81, "Ra": 1.81}, "method": "Learned potentials made this structure. NEP89 quenched the two films, and PET-MAD relaxed them, and then, with every mass set to 25 u, melted the middle of the stack at 5000 K, held it at 3200 K for 4.5 ps, cooled it to 1400 K in 9 ps and then to 100 K, and relaxed it. r²SCAN in our DFT code at 500 eV (PAW, Γ point, dipole correction) then relaxed it for up to 12 steps, towards 0.12 eV/Å. Atoms tagged 0 stayed where the potentials put them, and those tagged 2 moved as one body. The undoped stacks' and crystalline oxides' values were calculated beforehand in our DFT code, with the same PAW files. A threshold shift is the vacuum step of a blank, which is the same stack with a layer of HfO₂, less this stack's. The learned potential is poor for open 4f shells, so it melted Y in place of Dy, and only the DFT relaxation tells the two apart. There Dy is trivalent, with its 4f electrons held in the core, so their levels are left out of the gap. The blank's layer has as many cations as this one. What HSE06 adds to the blank is taken from a blank with eight. No cell was tested for whether bonds still join the silica to the hafnia.", "check_against_measurements": "At this dose the method failed its check. With La, Al and Y, mean shifts from the blank were 0.165 V off, where predicting no shift gives 0.166, though the three came out in the measured order. From the stack with no layer, which wasn't the check's zero, they were 0.05 V off. The measured values were interpolated or scaled from other doses, and the other elements and quantities are unchecked at this one. Measured with Dy alone, in other stacks: about −0.25 V from a 1 nm cap, of which an unknown share reached the interface (Van Elshocht et al., Journal of Vacuum Science and Technology B 27, 209, 2009). No measured shift was compared for Ra.", "limits": "There is no silicon channel, gate metal or fixed charge, and the layer was put at the interface by hand. The potentials have no explicit long-range electrostatics. PET-MAD's energies favour large dipoles more than r²SCAN's do, so it probably exaggerates differences between layers. The slab's free faces can set its gap. The melt's height is fixed by an assumed volume for each oxide, which the added thickness mostly repeats.", "note": "This is one small glass. Its step scatters from glass to glass by 0.6 to 1.2 V, depending on the layer, so only the mean of many is a prediction. A state's shares are as our DFT code divides it among the atoms, and another division would give other shares.", "caution": "Some of these results are doubtful; see the notes after them.", "zero_of_the_shifts": "The blank only adds HfO₂ to HfO₂, which should shift nothing, yet its vacuum step lies 0.21 ± 0.05 V from that of the stack with no layer, for an unknown cause. So the zero of these shifts is unsure by about that much, and those from the blank were mostly more negative than the measured ones.", "threshold_shift_of_all_cells_V": {"mean": -0.518, "standard_error": 0.079, "cells": 128, "mean_from_the_stack_with_no_layer": -0.305}, "r2SCAN": {"vacuum_step_hafnia_less_silica_eV": -0.655, "slab_gap_eV": 4.052, "highest_filled_state_shares": {"Si": 0.0, "O": 0.95, "Hf": 0.04, "Ra": 0.01, "Dy": 0.0}, "lowest_empty_state_shares": {"Si": 0.0, "O": 0.4, "Hf": 0.6, "Ra": 0.0, "Dy": 0.0}, "threshold_shift_V": -0.605, "largest_force_left_eV_per_angstrom": 0.117, "dopants": {"Dy": {"effective_coordination_number": 5.42, "oxygen_bond_angstrom": 2.288, "share_of_its_oxygens_on_Si": 0.2, "share_of_its_oxygens_on_Hf": 0.9}, "Ra": {"effective_coordination_number": 5.45, "oxygen_bond_angstrom": 2.823, "share_of_its_oxygens_on_Si": 0.0, "share_of_its_oxygens_on_Hf": 1.0}}, "Si_O_Si_bridges": 45, "oxygens_on_one_Si": 5, "O_O_bonds": 0}, "structure_from_the_learned_potentials": {"cell_angstrom": [10.5, 10.5, 28.0], "elements": "Si O Si O O O O O O Si O O O O Si Si O Si O Si O O O O Si O Si Si O O Si O O Si Si Si O O O Si O Si O O O Si Si Si Si O O O O O O O O O O O Si Si O O Si O O Si O O O O O O O Hf Hf O O Hf O O O Hf O O Hf O Hf O O Hf O Hf O O Hf Hf O O Hf O O Hf O O O O Hf Hf Hf O O O O O Hf O Hf O O O O O O O O Hf Hf O O O Hf Hf Hf O O O O O O Hf Hf O Ra O Ra O O Dy O O Dy", "tags": "000101000011010100011110011110011111011001010010000110010001110111100011112121111121212121212111112212112121222211122122222112111221221212221222111111111", "positions_angstrom": [[9.522, 5.212, 6.351], [1.116, 10.161, 7.561], [8.882, 2.516, 6.344], [1.635, 9.984, 11.358], [2.77, 6.05, 5.518], [8.208, 3.326, 12.218], [8.828, 3.955, 5.567], [6.67, 3.954, 8.917], [2.35, 8.626, 5.636], [1.227, 9.735, 5.972], [0.62, 7.834, 12.646], [6.47, 4.556, 17.643], [7.623, 1.512, 6.077], [4.632, 8.263, 10.013], [9.323, 7.994, 6.291], [3.362, 4.458, 9.084], [2.025, 3.406, 5.256], [4.542, 7.228, 8.802], [2.175, 1.933, 7.307], [2.881, 0.436, 10.934], [8.462, 1.308, 10.5], [0.774, 1.804, 9.48], [2.566, 1.961, 11.383], [5.944, 7.46, 7.983], [6.15, 8.318, 6.603], [4.241, 10.303, 11.548], [9.695, 7.063, 12.924], [0.211, 8.429, 9.041], [2.923, 0.357, 9.308], [8.635, 5.38, 7.718], [1.447, 2.0, 5.849], [7.409, 9.547, 10.752], [6.101, 2.317, 10.813], [7.404, 8.793, 12.211], [9.44, 4.173, 11.596], [1.418, 2.826, 10.615], [1.71, 0.561, 5.129], [4.216, 3.116, 9.299], [5.821, 8.284, 12.407], [3.375, 7.465, 6.087], [9.518, 6.581, 5.508], [7.451, 1.985, 11.634], [7.717, 8.217, 6.183], [4.255, 5.761, 9.453], [3.365, 7.484, 7.712], [2.111, 4.739, 6.232], [1.857, 8.88, 12.514], [8.258, 4.146, 8.694], [6.875, 0.624, 7.243], [3.033, 4.495, 7.528], [9.944, 7.774, 7.797], [1.348, 8.51, 19.047], [0.268, 3.261, 11.637], [5.924, 9.937, 6.695], [8.842, 2.826, 7.942], [9.835, 9.59, 9.735], [4.935, 7.755, 5.632], [0.576, 4.932, 6.731], [10.242, 9.147, 5.602], [1.362, 7.722, 9.731], [8.412, 10.368, 9.733], [5.745, 2.697, 9.307], [5.98, 1.523, 8.235], [9.774, 5.457, 12.552], [4.486, 8.688, 11.54], [9.032, 4.505, 10.072], [8.491, 7.6, 11.973], [1.67, 0.915, 8.459], [10.326, 1.927, 5.972], [8.086, 10.448, 8.088], [2.033, 4.191, 9.979], [3.216, 7.967, 12.254], [3.838, 8.38, 15.601], [10.25, 1.311, 17.414], [1.391, 4.547, 22.867], [6.517, 6.638, 18.327], [8.396, 5.992, 21.337], [1.356, 5.826, 19.299], [8.76, 3.561, 18.63], [10.288, 7.084, 18.602], [9.58, 8.839, 17.714], [1.404, 0.967, 19.294], [6.639, 2.157, 20.861], [0.702, 10.054, 17.891], [1.385, 2.104, 22.804], [5.561, 8.571, 18.474], [3.14, 3.4, 22.443], [4.508, 3.314, 18.639], [6.641, 3.407, 22.447], [3.006, 6.932, 17.647], [4.894, 9.798, 22.863], [3.249, 1.655, 18.55], [10.138, 7.399, 20.846], [3.406, 8.328, 18.849], [1.039, 9.691, 16.006], [2.983, 10.079, 17.756], [6.839, 1.175, 14.826], [3.153, 10.201, 15.532], [6.644, 10.126, 21.05], [8.397, 9.804, 22.861], [4.962, 3.336, 16.512], [3.144, 4.871, 21.051], [5.056, 0.068, 14.875], [6.932, 2.926, 18.876], [10.141, 10.126, 21.04], [3.543, 4.712, 16.487], [3.139, 2.15, 20.855], [10.489, 6.094, 16.948], [4.894, 0.741, 21.341], [10.144, 8.653, 22.429], [1.392, 0.738, 21.329], [10.133, 2.153, 20.85], [3.606, 1.773, 16.542], [6.793, 6.933, 16.411], [8.029, 0.896, 19.211], [8.392, 2.111, 22.813], [4.894, 5.989, 21.34], [9.464, 7.262, 14.496], [3.146, 8.652, 22.433], [6.654, 7.405, 20.855], [3.148, 7.398, 20.851], [3.146, 10.122, 21.043], [4.888, 4.55, 22.871], [8.749, 1.054, 15.047], [4.969, 0.716, 19.23], [1.394, 7.356, 22.799], [6.19, 3.093, 14.983], [0.001, 2.599, 18.786], [6.602, 10.384, 18.248], [8.404, 7.361, 22.812], [6.643, 4.877, 21.058], [6.44, 1.796, 17.291], [8.392, 0.745, 21.335], [1.393, 5.984, 21.333], [3.079, 5.026, 18.465], [4.887, 2.107, 22.817], [7.136, 9.858, 16.388], [4.899, 7.357, 22.81], [8.393, 4.555, 22.868], [10.143, 4.871, 21.047], [4.765, 6.054, 19.253], [6.649, 8.654, 22.439], [10.14, 3.401, 22.439], [1.395, 9.798, 22.854], [1.948, 6.609, 15.281], [1.845, 3.328, 18.404], [8.531, 4.864, 15.746], [6.961, 1.126, 12.854], [7.665, 9.278, 13.736], [5.918, 8.487, 15.095], [2.206, 9.747, 13.815], [8.367, 6.39, 19.108], [9.251, 9.542, 15.468]]}, "structure_after_r2SCAN": {"cell_angstrom": [10.5, 10.5, 28.0], "elements": "Si O Si O O O O O O Si O O O O Si Si O Si O Si O O O O Si O Si Si O O Si O O Si Si Si O O O Si O Si O O O Si Si Si Si O O O O O O O O O O O Si Si O O Si O O Si O O O O O O O Hf Hf O O Hf O O O Hf O O Hf O Hf O O Hf O Hf O O Hf Hf O O Hf O O Hf O O O O Hf Hf Hf O O O O O Hf O Hf O O O O O O O O Hf Hf O O O Hf Hf Hf O O O O O O Hf Hf O Ra O Ra O O Dy O O Dy", "tags": "000101000011010100011110011110011111011001010010000110010001110111100011112121111121212121212111112212112121222211122122222112111221221212221222111111111", "positions_angstrom": [[9.522, 5.212, 6.351], [1.116, 10.161, 7.561], [8.882, 2.516, 6.344], [1.572, 9.875, 11.483], [2.77, 6.05, 5.518], [8.218, 3.171, 12.259], [8.828, 3.955, 5.567], [6.67, 3.954, 8.917], [2.35, 8.626, 5.636], [1.227, 9.735, 5.972], [0.527, 7.692, 12.752], [6.31, 3.406, 17.693], [7.623, 1.512, 6.077], [4.542, 8.302, 9.963], [9.323, 7.994, 6.291], [3.365, 4.446, 9.09], [2.025, 3.406, 5.256], [4.542, 7.228, 8.802], [2.175, 1.933, 7.307], [2.806, 0.324, 11.015], [8.448, 1.234, 10.463], [0.766, 1.812, 9.46], [2.525, 1.874, 11.425], [5.944, 7.46, 7.983], [6.15, 8.318, 6.603], [4.174, 10.188, 11.623], [9.597, 6.902, 12.963], [0.166, 8.326, 9.111], [2.849, 0.298, 9.377], [8.635, 5.38, 7.718], [1.447, 2.0, 5.849], [7.411, 9.411, 10.685], [6.111, 2.295, 10.825], [7.351, 8.588, 12.114], [9.42, 4.06, 11.614], [1.427, 2.775, 10.626], [1.71, 0.561, 5.129], [4.228, 3.11, 9.299], [5.787, 8.031, 12.236], [3.375, 7.465, 6.087], [9.518, 6.581, 5.508], [7.447, 1.859, 11.621], [7.717, 8.217, 6.183], [4.261, 5.755, 9.446], [3.365, 7.484, 7.712], [2.111, 4.739, 6.232], [1.798, 8.7, 12.597], [8.258, 4.146, 8.694], [6.875, 0.624, 7.243], [3.033, 4.495, 7.528], [9.944, 7.774, 7.797], [1.316, 7.239, 19.106], [0.267, 3.173, 11.653], [5.924, 9.937, 6.695], [8.842, 2.826, 7.942], [9.847, 9.551, 9.741], [4.935, 7.755, 5.632], [0.576, 4.932, 6.731], [10.242, 9.147, 5.602], [1.286, 7.568, 9.792], [8.405, 10.293, 9.721], [5.756, 2.69, 9.319], [5.98, 1.523, 8.235], [9.767, 5.315, 12.568], [4.411, 8.567, 11.534], [9.006, 4.43, 10.099], [8.469, 7.421, 11.892], [1.67, 0.915, 8.459], [10.326, 1.927, 5.972], [8.086, 10.448, 8.088], [2.06, 4.147, 10.016], [3.134, 7.812, 12.183], [3.918, 7.374, 15.333], [10.181, -0.099, 17.336], [1.27, 3.322, 22.874], [6.392, 5.483, 18.273], [8.276, 4.766, 21.344], [1.224, 4.628, 19.302], [8.661, 2.304, 18.547], [10.159, 5.867, 18.55], [9.611, 7.645, 17.697], [1.282, -0.293, 19.295], [6.518, 0.931, 20.868], [0.794, 8.718, 17.893], [1.264, 0.878, 22.812], [5.502, 7.433, 18.462], [3.019, 2.174, 22.451], [4.288, 2.206, 18.677], [6.52, 2.181, 22.455], [2.886, 5.784, 17.562], [4.773, 8.572, 22.871], [3.124, 0.488, 18.624], [10.017, 6.174, 20.853], [3.376, 7.037, 18.879], [1.146, 8.432, 15.975], [2.995, 8.856, 17.813], [6.75, 0.364, 14.64], [3.2, 9.18, 15.614], [6.523, 8.901, 21.058], [8.276, 8.578, 22.869], [4.785, 2.218, 16.556], [3.023, 3.645, 21.059], [5.127, -0.86, 15.014], [6.804, 1.806, 18.9], [10.02, 8.9, 21.047], [3.321, 3.513, 16.468], [3.018, 0.924, 20.863], [10.393, 4.917, 16.89], [4.774, -0.485, 21.349], [10.023, 7.427, 22.437], [1.271, -0.488, 21.336], [10.012, 0.928, 20.857], [3.462, 0.622, 16.622], [6.627, 5.826, 16.381], [7.96, -0.3, 19.22], [8.272, 0.886, 22.82], [4.774, 4.763, 21.348], [9.19, 7.013, 14.492], [3.025, 7.426, 22.441], [6.534, 6.179, 20.862], [3.027, 6.172, 20.858], [3.025, 8.897, 21.05], [4.767, 3.324, 22.879], [8.549, 0.579, 15.256], [4.86, -0.417, 19.268], [1.273, 6.13, 22.806], [5.955, 2.185, 14.988], [-0.175, 1.236, 18.734], [6.498, 9.267, 18.25], [8.283, 6.135, 22.819], [6.522, 3.651, 21.065], [6.26, 0.697, 17.359], [8.271, -0.481, 21.342], [1.272, 4.758, 21.34], [2.871, 3.852, 18.408], [4.766, 0.881, 22.825], [7.219, 8.772, 16.465], [4.778, 6.131, 22.817], [8.272, 3.329, 22.876], [10.022, 3.645, 21.055], [4.582, 4.964, 19.228], [6.528, 7.428, 22.447], [10.019, 2.175, 22.447], [1.274, 8.572, 22.862], [1.815, 5.683, 15.182], [1.615, 2.088, 18.425], [8.379, 3.62, 15.744], [7.01, 0.855, 12.733], [7.56, 9.023, 13.664], [6.05, 7.544, 15.068], [2.207, 9.501, 13.918], [8.237, 5.194, 19.071], [9.273, 9.016, 15.652]]}, "notes_on_the_results": {"known_limit": "Where our DFT code holds a lanthanide's 4f shell in the core, it uses pslibrary's PAW files with an added f projector. That projector was set by agreement with VASP, so a repeat in VASP isn't wholly independent. "}, "run_times": ["melt and quench of 2 cells with the learned potential PET-MAD, 64 runs (153 atoms): 2,595 to 5,361 s each on 4 vCPUs (AMD EPYC, Intel Xeon).", "r²SCAN relaxation in our DFT code, 128 runs (153 atoms): 208 to 2,687 s each on 16 vCPUs (AMD EPYC, Intel Xeon).", "HSE06 single point in our DFT code, 4 runs (153 atoms): 413 to 945 s each on 16 vCPUs (AMD EPYC, Intel Xeon)."]}